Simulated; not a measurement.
{"formula": "NaMnBrF2", "space_group": "P2_1/m", "property": "refractive index and optical absorption", "method": {"name": "r²SCAN+U by independent particles, moved to HSE06's gap, without excitons, local fields, phonons or spin–orbit coupling", "program": "dft", "known_error": "We have no test on magnets, and in our tests on 54 other crystals with direct gaps over 1.2 eV, it missed the refractive index measured below the gap by 3% on average."}, "notes": ["In a magnet one shift for all transitions is crude, and those within an ion's own shell, which colour many such crystals, are missing.", "The onsets share the error of HSE06's gap. We have no test on such salts of divalent manganese, and in our tests on ten ionic halides without moments, to which it gave 4 to 6 eV, HSE06 was 1.1 to 2.6 eV narrower than the measured band gap.", "The remaining notes are on the crystal's structure and ground state.", "In our tests on five chlorides and bromides, the gap in r²SCAN with a U was up to 1.5 eV too narrow. We have tested no fluoride, whose gap may be several eV too narrow.", "r²SCAN+U can choose the wrong magnetic order, or give one to a crystal that really has none."], "structure": {"cell": {"a": 6.163, "b": 3.986, "c": 7.491, "beta": 103.89}, "sites": [["Na", "2e", 0.1801, 0.25, 0.4176], ["Mn", "2e", 0.1673, 0.25, 0.9036], ["Br", "2e", 0.5324, 0.25, 0.7868], ["F", "2e", 0.9772, 0.25, 0.1077], ["F", "2e", 0.9887, 0.25, 0.6385]], "relaxed_in": "r²SCAN+U (U = 1.7 eV on Mn)", "starting_structure": "a calculated one from the Alexandria database"}, "values": {"refractive_index_at_long_wavelengths": 1.64, "electronic_permittivity": 2.7, "refractive_index_at_589_nm": 1.67, "refractive_index_at_589_nm_by_polarisation": {"along b": 1.65, "at 51° from c": 1.66, "at 37° from a": 1.7}, "birefringence_at_long_wavelengths": 0.046, "birefringence_at_589_nm": 0.049, "abbe_number": 37, "onset_of_direct_absorption_at_1_per_μm_eV": 5.09, "onset_above_band_gap_eV": 0.2, "onset_of_direct_absorption_at_10_per_μm_eV": 5.93, "direct_absorption_at_589_nm_per_μm": 0, "efficiency_of_an_ideal_solar_cell_0.5_μm_thick_by_direct_absorption_percent": 0.0}, "ground_state": {"method": "r²SCAN+U", "program": "dft", "energy_above_hull_meV_per_atom": 55, "magnetic_order": "antiferromagnetic"}, "notes_on_the_results": {"notes": ["Every transition is moved up by 0.75 eV, which makes the least direct gap 4.97 eV, as in HSE06. The band gap in HSE06 is 4.89 eV, and without phonons nothing is absorbed between the two.", "The transition across r²SCAN+U's least direct gap is forbidden or nearly so: its Kane energy 2|p|²/m is under 0.01 eV. The first transition at that point whose mean Kane energy is 1 eV or more lies 0.09 eV higher.", "Some polarisation reaches 1 per μm at 5.06 eV, and at 5.62 eV all of them do, a spread of 0.56 eV. The first polarisation lies at 39° from c and the last at 33° from a, 84° apart.", "Up to 12 eV, the mean ε₂, smoothed by 0.1 eV, has peaks of 2.7 at 7.5 eV and 2.9 at 10.1 eV."]}, "run_times": {"this_property": ["HSE06 single point with band energies (20 atoms, 20 k-points, bands at 7 k-points, spin-polarised): 47 s on 16 vCPUs (Intel Xeon).", "r²SCAN+U single point with independent-particle optics (20 atoms, 120 k-points, 60-point k-mesh for the optics, 181 bands, k·p interpolation between the k-points, spin-polarised): 57 s on 16 vCPUs (AMD EPYC).", "r²SCAN+U single point with independent-particle optics (20 atoms, 120 k-points, 1 k-point for the optics, 59 empty bands, spin-polarised): 57 s on 16 vCPUs (Intel Xeon).", "Together these used 43 vCPU-minutes."]}}